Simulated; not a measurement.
{"formula": "TlReO4", "space_group": "P2_1/c", "property": "spin–orbit splittings at the band edges", "method": {"name": "r²SCAN with spin–orbit coupling", "program": "dft", "known_error": "In our tests on 11 semiconductors with no atom heavier than tellurium, r²SCAN's split-off energies were typically 5% under the measured ones (in Carrier and Wei, arXiv:cond-mat/0403409), while its gaps are usually too narrow, and its spin splittings have had only one test against measurement (Sakano et al., arXiv:1205.3005)."}, "notes": ["The bands, and so the gap, were made self-consistent with spin–orbit coupling, with no atom moved.", "The crystal has an inversion, which with time reversal keeps every level twofold, so no band's spins are split.", "Coordinates of k are in the reciprocal axes of the conventional cell.", "The remaining notes are on the crystal's structure and ground state.", "The gap in r²SCAN is typically 20 to 30% too narrow, by our tests."], "structure": {"cell": {"a": 17.46, "b": 13.103, "c": 5.685, "beta": 90.58}, "sites": [["Tl", "4e", 0.0792, 0.1294, 0.4747], ["Tl", "4e", 0.2458, 0.6307, 0.9887], ["Tl", "4e", 0.4153, 0.1237, 0.4934], ["Re", "4e", 0.0832, 0.6126, 0.5305], ["Re", "4e", 0.2501, 0.1244, 0.9834], ["Re", "4e", 0.4166, 0.6279, 0.4935], ["O", "4e", 0.0097, 0.692, 0.4386], ["O", "4e", 0.077, 0.59, 0.8305], ["O", "4e", 0.0776, 0.4995, 0.3749], ["O", "4e", 0.1703, 0.6706, 0.4736], ["O", "4e", 0.1818, 0.2039, 0.8583], ["O", "4e", 0.2106, 0.0561, 0.2127], ["O", "4e", 0.2823, 0.0411, 0.7691], ["O", "4e", 0.3269, 0.1953, 0.0883], ["O", "4e", 0.3481, 0.7045, 0.3597], ["O", "4e", 0.374, 0.5547, 0.7097], ["O", "4e", 0.4566, 0.5492, 0.2828], ["O", "4e", 0.4885, 0.7015, 0.6192]], "relaxed_in": "r²SCAN", "starting_structure": "a measured one from the Crystallography Open Database"}, "values": {"r²SCAN_gap_without_the_coupling_eV": 3.55, "r²SCAN_gap_with_the_coupling_eV": 3.46, "valence_top_at": "near k = (0.42, 0, −0.42)", "conduction_bottom_at": "near k = (0.13, 0, −0.46)", "valence_spin_splitting_meV": 0, "valence_spin_splitting_coefficient_α_eV_Å": 0, "conduction_spin_splitting_meV": 0, "conduction_spin_splitting_coefficient_α_eV_Å": 0}, "ground_state": {"method": "r²SCAN", "program": "dft", "energy_above_hull_meV_per_atom": 0, "magnetic_order": "none"}, "notes_on_the_results": {"notes": ["Without the coupling, neither edge is a threefold level that lies clear of the other bands, so no split-off energy is given."]}, "run_times": {"this_property": ["r²SCAN+SOC single point with band energies (72 atoms, 8 k-points, with a search for the band edges over many further k-points): 1.9 min on 16 vCPUs (Intel Xeon)."]}}